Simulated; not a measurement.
{"formula": "FeTiWO6", "space_group": "P4_2nm", "property": "electric field gradients and quadrupole couplings", "method": {"name": "r²SCAN+U (U = 2.5 eV on Fe, 1.4 eV on Ti and 3 eV on W)", "program": "dft", "known_error": "In our tests on 74 crystals, none a known magnet or with a U, 83 quadrupole couplings lay typically 10% from the measured ones, but small ones can be far off, and in four salts with nearly degenerate d orbitals Fe's Mössbauer splittings were mostly 1.6 to 3 times too large."}, "notes": ["The gradients are for atoms at rest. Vzz is the tensor's principal value of largest size. A coupling is the size of eQVzz/h, for the isotope's tabulated quadrupole moment Q (Stone, IAEA, INDC(NDS)-0833, 2021). A site's number counts its element's sites in the structure's order.", "Spin–orbit coupling is left out, which can move the gradients at and beside W. In our tests it moved some heavy elements' by next to nothing, and Bi's in Bi₂Se₃ by over half.", "We haven't compared a gradient at W with measurement, so the known error doesn't cover it.", "The gradients are those of the magnetic state, whose order, uneven filling of the orbitals or slight distortion can give a site a gradient or an asymmetry that the structure's symmetry forbids. Where it makes a site's atoms differ, the largest is given. An NQR line leaves out the hyperfine field of that order, which would split it.", "The remaining notes are on the crystal's structure and ground state.", "In our tests on oxides, the gap in r²SCAN with a U missed measured ones by 0.5 eV on average, and was about as often too wide as too narrow.", "r²SCAN+U can choose the wrong magnetic order, or give one to a crystal that really has none."], "caution": "Some of these results are doubtful; see the notes after them.", "values": {"sites": {"Fe": {"Vzz_1e21_V_per_m2": 16.7, "asymmetry": 0.34}, "Ti": {"Vzz_1e21_V_per_m2": -0.81, "asymmetry": 0.19, "Vzz_axis": "at right angles to c (towards a neighbouring O)", "isotope": "49Ti", "quadrupole_coupling_size_MHz": 4.81, "highest_NQR_line_MHz": 1.03}, "W": {"Vzz_1e21_V_per_m2": -2.58, "asymmetry": 0.97}, "O1": {"Vzz_1e21_V_per_m2": 2.66, "asymmetry": 0.86, "isotope": "17O", "quadrupole_coupling_size_MHz": 1.65, "highest_NQR_line_MHz": 0.445}, "O2": {"Vzz_1e21_V_per_m2": -3.89, "asymmetry": 0.34, "isotope": "17O", "quadrupole_coupling_size_MHz": 2.41, "highest_NQR_line_MHz": 0.706}, "O3": {"Vzz_1e21_V_per_m2": -3.66, "asymmetry": 0.72, "isotope": "17O", "quadrupole_coupling_size_MHz": 2.27, "highest_NQR_line_MHz": 0.629}}}, "structure": {"cell": {"a": 4.691, "c": 8.964}, "sites": [["Fe", "2a", 0, 0, 0], ["Ti", "2a", 0, 0, 0.3294], ["W", "2a", 0, 0, 0.6687], ["O", "4c", 0.1867, 0.1867, 0.5022], ["O", "4c", 0.2066, 0.2066, 0.8152], ["O", "4c", 0.2109, 0.2109, 0.1779]], "relaxed_in": "r²SCAN+U (U = 2.5 eV on Fe, 1.4 eV on Ti and 3 eV on W)", "starting_structure": "a calculated one from the Alexandria database"}, "ground_state": {"method": "r²SCAN+U", "program": "dft", "energy_above_hull_meV_per_atom": 33, "magnetic_order": "antiferromagnetic"}, "notes_on_the_results": {"notes": ["Where the asymmetry is near 1, Vzz's sign and axis say little.", "The remaining notes are on the crystal's structure and ground state.", "The electrons with a U may settle in several states, and this is the lowest that a search found in this cell."]}, "run_times": {"this_property": ["r²SCAN+U single point with electric field gradients (36 atoms, 96 k-points, spin-polarised): 62 s on 16 vCPUs (AMD EPYC)."]}}